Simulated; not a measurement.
{"formula": "ErNiGa", "space_group": "Pnma", "property": "electron–phonon coupling and superconductivity", "method": {"name": "Harmonic phonons and their coupling to the electrons by linear response in r²SCAN, without spin–orbit coupling, and then the isotropic Eliashberg equations, with an assumed μ* of 0.13, the conventional value (arXiv:cond-mat/9604124), which we take at the phonons' root mean square energy", "program": "our DFT code", "known_error": "In our tests on 39 superconductors it gave 0.3 to 5.5 times the measured transition temperature, and typically 1.3 times, on 20 its λ was typically 1.5 times the value inferred from experiment, and a few metals that hardly superconduct, or don't, got transitions of up to 12 K, but no crystal in those tests has 4f moments."}, "notes": ["The mesh of phonons stands for a supercell 11 Å wide. The electrons' smearing of 0.4 eV, with which the phonons were calculated, can hide a weak charge-density wave. For the sums over the Fermi surface, the phonons and their coupling were interpolated onto a much denser mesh.", "With an eighth of the points on the mesh for the Fermi surface, λ comes out within 1%, and the transition within 0.1 K. The full mesh's density of states is within 3% of the converged one. The phonons' own mesh wasn't refined. At q = (0, 0, 0.5), q = (0, 0.5, 0.5), q = (0.5, 0, 0.5) and q = (0.5, 0.5, 0.5) in the reciprocal axes of the cell that is given, where a distortion would double the primitive cell, the phonons are merely interpolated, so an instability there could be missed.", "The 4f moments of Er, which would break the pairs and could remove any transition, are left out.", "In our test, V and two compounds of Ni got three to five times their measured transitions, and other crystals that are rich in V, Cr or Ni may too.", "Our own script gets the gap at 0 K, which is Δ and not 2Δ, from the isotropic transition by Mitrović's fit, the coherence length from that gap, and the penetration depth from λ and the plasma energy, as means over directions for a crystal without defects.", "The remaining notes are on the crystal's structure and ground state.", "Er is calculated as trivalent, with its 4f electrons held in the core, so their moment and levels are left out. Its PAW file is pslibrary's, regenerated with an added f projector that was set by agreement with VASP."], "caution": "Some of these results are doubtful; see the notes after them.", "values": {"electron_phonon_coupling_lambda": 0.5, "lambda_by_the_element_that_moves": {"Er": 0.24, "Ni": 0.13, "Ga": 0.13}, "three_lowest_branches_share_of_lambda_percent": 33, "most_strongly_coupled_share_of_the_zone_that_gives_half_of_lambda_percent": 44, "superconducting_temperature_without_4f_moments_K": 0.7, "superconducting_temperature_at_other_mu_star_without_4f_moments_K": {"0.10": 1.2, "0.16": 0.35}, "superconducting_temperature_anisotropic_without_4f_moments_K": 0.75, "superconducting_temperature_by_mcmillans_formula_without_4f_moments_K": 0.83, "superconducting_temperature_by_allen_and_dynes_formula_without_4f_moments_K": 0.85, "superconducting_gap_without_4f_moments_meV": 0.11, "london_penetration_depth_without_4f_moments_nm": 66, "coherence_length_without_4f_moments_nm": 530, "sommerfeld_coefficient_with_phonon_enhancement_mJ_per_K2_per_mol_of_formula_units": 5.7, "states_of_both_spins_at_fermi_level_per_eV_per_atom": 0.53, "plasma_energy_eV": 3.7, "root_mean_square_fermi_speed_1e6_m_per_s": 0.41, "coupling_weighted_logarithmic_mean_phonon_energy_meV": 10, "coupling_weighted_root_mean_square_phonon_energy_meV": 14, "lambda_times_mean_square_phonon_energy_meV2": 90, "phonon_energy_below_which_half_of_lambda_lies_meV": 10, "highest_phonon_energy_meV": 27}, "structure": {"cell": {"a": 6.76, "b": 4.243, "c": 7.203}, "sites": [["Er", "4c", 0.0175, 0.25, 0.1967], ["Ni", "4c", 0.2915, 0.25, 0.9066], ["Ga", "4c", 0.1779, 0.25, 0.5788]], "relaxed_in": "r²SCAN", "starting_structure": "a calculated one from the Materials Project"}, "ground_state": {"method": "r²SCAN", "program": "our DFT code", "energy_above_hull_meV_per_atom": 0, "magnetic_order_without_4f_moments": "none"}, "notes_on_the_results": {"notes": ["The anisotropic transition temperature is from equations that let the gap vary over the Fermi surface, and follow the density of states away from the Fermi level. At a quarter of that temperature, the middle 90% of the states at the Fermi level have gaps of 0.084 to 0.145 meV, a spread of 55% of their mean. With a transition under 1 K, that spread is unsure, and isn't among the values.", "The remaining notes are on the crystal's structure and ground state.", "Learned potentials relaxed some other structures of this formula and put them higher, and DFT didn't calculate them, so one may still be lower."]}, "run_times": {"this_property": ["Our DFT code, r²SCAN single point (12 atoms, 48 k-points): 14 s on 4 vCPUs (Intel Xeon).", "Our DFT code, r²SCAN single point (12 atoms, 450 k-points): 12 s on 16 vCPUs (AMD EPYC).", "Our DFT code, r²SCAN relaxation (12 atoms, 180 k-points, 3 steps): 9 s on 16 vCPUs (AMD EPYC).", "Our DFT code, r²SCAN DFPT electron–phonon coupling with its ground state, Boltzmann resistivity and Eliashberg equations (12 atoms, 216 k-points, 8-point q-mesh, 4,096-point fine k- and q-mesh): 71 min on 60 vCPUs (AMD EPYC).", "Together these used 71 vCPU-hours."]}}